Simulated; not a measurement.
{"formula": "ScMoO4Cl", "space_group": "C2/m", "property": "spin–orbit splittings at the band edges", "method": {"name": "r²SCAN with spin–orbit coupling", "program": "dft", "known_error": "In our tests on 11 semiconductors with no atom heavier than tellurium, r²SCAN's split-off energies were typically 5% under the measured ones (in Carrier and Wei, arXiv:cond-mat/0403409), while its gaps are usually too narrow, and its spin splittings have had only one test against measurement (Sakano et al., arXiv:1205.3005)."}, "notes": ["The bands, and so the gap, were made self-consistent with spin–orbit coupling, with no atom moved.", "The crystal has an inversion, which with time reversal keeps every level twofold, so no band's spins are split.", "Coordinates of k are in the reciprocal axes of the conventional cell.", "The remaining notes are on the crystal's structure and ground state.", "In a wide-gap oxide of Ti, V, Nb, Ta, Mo or W, the gap in r²SCAN is typically 0 to 15% below the measured edge of absorption, by our tests."], "structure": {"cell": {"a": 9.37, "b": 6.986, "c": 9.348, "beta": 120.01}, "sites": [["Sc", "4i", 0.1805, 0, 0.2179], ["Mo", "4i", 0.3696, 0, 0.6764], ["O", "4i", 0.2276, 0, 0.462], ["O", "4i", 0.4286, 0, 0.2938], ["O", "8j", 0.1627, 0.2949, 0.2343], ["Cl", "4i", 0.1314, 0, 0.9268]], "relaxed_in": "r²SCAN", "starting_structure": "a calculated one from the Alexandria database"}, "values": {"r²SCAN_gap_without_the_coupling_eV": 3.54, "r²SCAN_gap_with_the_coupling_eV": 3.54, "valence_top_at": "near k = (0.44, 0.01, −0.42)", "conduction_bottom_at": "Γ", "valence_spin_splitting_meV": 0, "valence_spin_splitting_coefficient_α_eV_Å": 0, "conduction_spin_splitting_meV": 0, "conduction_spin_splitting_coefficient_α_eV_Å": 0}, "ground_state": {"method": "r²SCAN", "program": "dft", "energy_above_hull_meV_per_atom": 0, "magnetic_order": "none"}, "notes_on_the_results": {"notes": ["Without the coupling, neither edge is a threefold level that lies clear of the other bands, so no split-off energy is given."]}, "run_times": {"this_property": ["r²SCAN+SOC single point with band energies (14 atoms, 45 k-points, with a search for the band edges over many further k-points): 15 s on 16 vCPUs (AMD EPYC)."]}}